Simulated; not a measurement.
{"series": "Selective deposition: NiCp₂ [bis(cyclopentadienyl)nickel], after SiMe₃(NMe₂) [(dimethylamino)trimethylsilane], on two surfaces. The first is each member in turn, and the second is amorphous SiO₂ with 4.1 OH per nm²", "what_changes": "the first surface", "about": "These values are gathered from the members' own records, and the series may have further members that aren't given here. A pair of members is compared in the methods that have both. The methods disagree on it if two put it in opposite orders, each by more than any stated margin, and it's otherwise too close to tell if one is within that margin. Signs are counted likewise. A percentage is null where the mean size is within the margin. Agreement between methods doesn't show that they're right.", "quantities": [{"quantity": "the inhibitor's binding energy on the first clean surface less that on the second, in eV, which is negative where the first binds it more strongly", "methods_and_checks": ["Plane-wave PAW DFT, on periodic slabs. Learned potentials quenched any glass and proposed the poses and paths, and r²SCAN+rVV10 refined the lowest, so it gives the structures, bond lengths and charges. The other functionals' energies are single points on those structures, with hybrids only where the slab has a gap. A lower pose or path may exist, and only a few sorts of first reaction were searched. This method's transition states missed our check against measurements: r²SCAN+rVV10 put 18 of 19, mostly of small molecules on silicon and metals, lower against the gas than experiments do, and was off by 0.38 eV on average (76% of their mean size, or 3.7 decades in a rate at 250 °C), and rev-vdW-DF2 by 0.30 eV (59%). A second check judged r²SCAN+rVV10's mean errors by pass marks that we fixed beforehand. Its measurements are mostly of small molecules, and its desorptions mostly of weakly bound ones, near 200 K. The 55 free-energy barriers to desorption from metals were 22% off, mostly too high, which passes, but is no better than guessing one value for all (rev-vdW-DF2 was 30% off, mostly too low, and misses). Without Au and Ag r²SCAN+rVV10's error is 32%, which would miss. The 31 on bare oxides and graphite were 18% off, which passes (rev-vdW-DF2 was 29% off, and misses). The 20 prefactors of desorption were 1.5 decades off, mostly too high, which only just passes, but is no better than guessing one value for all. The 16 free-energy barriers to a first reaction on metals were 26% off, mostly too low, which misses (rev-vdW-DF2 was 26% off, mostly too low, and misses). The 14 free-energy barriers to a layer's decomposition on metals were 51% off, mostly too high, which misses, and is no better than guessing one value for all (rev-vdW-DF2 was 50% off, and misses). The worst was four times too high, in a perfect layer that left its fragments no free site, and 3 more layers gave no value. The 10 chances that a precursor reacts at a collision were 4.2 decades off, too high in 8, which misses, and is no better than guessing one value for all (rev-vdW-DF2 was 4.0 decades off, too high in 8, and misses). About half of those references are our estimates from the dose that saturates a face, whereas the calculation is for its best site. The 12 chances that H₂ or CH₄ reacts at a collision with a metal were 1.6 decades off, too high in 12, which passes (rev-vdW-DF2 was 1.0 decades off, too high in 10, and passes). The 43 full layers' densities were 27% off, which misses. On metals the outcome was right for 42 of 43 molecules that react on heating, and 18 of 27 that leave whole, which misses. Another 5 of its slowest cases hadn't ended. No rate was checked for a precursor of Mo, Ru or Hf, on a native oxide, or for any precursor on a layer. These are calculated steps on ideal slabs, and no forecast of whether or where a film grows, even where the methods agree. A rule that we built on such steps called 22 of 50 published cases of selective deposition rightly (44%), where always saying “no selectivity” gets 25."], "members": [{"member": "Si(100)-(2×1), with one H on each dimer atom", "note": "Our H-terminated Si(100) is taken to keep all its H, but a dimer's loss of H₂ costs only 2.2 eV on average in r²SCAN+rVV10. So a hot face has some bare dimers, whose reactions are left out, and can outweigh those that are given.", "r²SCAN+rVV10": 0.64, "rev-vdW-DF2": 0.61, "optB88-vdW": 0.69, "HSE06-D3(BJ)": 0.63, "ωB97M-V": 0.53}, {"member": "bare Cu(111)", "r²SCAN+rVV10": 0.15, "rev-vdW-DF2": 0.4, "optB88-vdW": 0.49}, {"member": "bare Ru(0001)", "r²SCAN+rVV10": -0.37, "rev-vdW-DF2": -0.04, "optB88-vdW": 0.14}, {"member": "bare TiN(100)", "r²SCAN+rVV10": -0.13, "rev-vdW-DF2": 0.08, "optB88-vdW": 0.14}], "agreement": {"margin": 0.05, "all methods": {"on_each_member's_sign": {"agree": 2, "disagree": 2}, "on_each_pair's_order": {"agree": 5, "disagree": 0, "too_close_to_tell": 1}}, "rev-vdW-DF2 against r²SCAN+rVV10": {"on_each_member's_sign": {"agree": 2, "disagree": 1, "too_close_to_tell": 1}, "on_each_pair's_order": {"agree": 6, "disagree": 0}, "mean_difference": 0.19, "mean_absolute_difference_as_percent_of_the_mean_size": 63.6, "mean_absolute_difference_in_changes_between_members_as_percent_of_their_mean_size": 33.8}, "optB88-vdW against r²SCAN+rVV10": {"on_each_member's_sign": {"agree": 2, "disagree": 2}, "on_each_pair's_order": {"agree": 5, "disagree": 0, "too_close_to_tell": 1}, "mean_difference": 0.292, "mean_absolute_difference_as_percent_of_the_mean_size": 90.7, "mean_absolute_difference_in_changes_between_members_as_percent_of_their_mean_size": 43.8}}}]}